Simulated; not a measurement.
{"property": "charge levels of a point defect", "host": "zinc-blende GaAs", "formula": "GaAs", "space_group": "F-43m", "defect": "B on a site of Ga", "symbol": "B_Ga", "method": "The defects' values and the gaps are calculated by DFT, and not measured. The main ones are the hybrid HSE06's, with r²SCAN's beside them where those were obtained. The program is the DFT code, a plane-wave PAW code, at 420 eV, with one mean-value k-point in each supercell. In every functional the cell is held at r²SCAN's lattice, and the host's sites and the distances between them are r²SCAN's. At each charge r²SCAN relaxed many starts in the small cell (sites, bonds made or broken, spins and random moves), and the best of those in the main cell. HSE06 then relaxed the best few at the charges that might be stable, with further starts where a carrier might settle on one atom. In the main cell the lowest states' energies add r²SCAN's change from that k-point to a 2×2×2 mesh. Charged cells have Kumagai and Oba's correction (Phys. Rev. B 89, 195205), by our own code, with the static permittivity. Band edges are the perfect crystal's in the same functional, a hybrid's from a coarse mesh plus r²SCAN's change to a fine one, and they aren't shifted to the measured gap. As a check of the size, r²SCAN's lowest structures were relaxed again in the large cell. There is no spin–orbit coupling, dispersion term or vibrational energy. Each run's spin is collinear and fixed. Open shells with no net spin were tried only on dangling bonds in a covalent crystal, or where some moments had turned over by themselves. Holes on separate anions were mostly tried only with parallel spins, so their net spin is undecided.", "known_error": "Against 60 measured levels of pairs, most of them in Si and none a deep one in an oxide, this method's HSE06 missed by 0.09 eV on average and by at most 0.42, so close levels or spins may be in the wrong order, and 14 of the 60 came out metastable or at or beyond a band's edge. Against 18 measured binding energies HSE06 missed by 0.21 eV on average and by at most 0.74, nearly always binding too strongly. Other functionals' values weren't checked against measurements. Levels in wide-gap oxides and nitrides are probably less sure, since they move with the share of exact exchange. The large cell moved about 95% of r²SCAN's levels and bindings by 0.09 eV or less, though it tends to move a layered host's further. Searching 61 defects again, with three times the random moves, found a lower state in HSE06 for 5 of them, by 0.2 to 0.5 eV, and at 7 of 183 stable charges.", "definitions": "Each charge has the lowest sites, shape and spin that were found for it, so a level may join states on unlike sites. Levels are thermodynamic. Stable charges, structures and unlabelled values are HSE06's. A level at or just beyond an edge is of a localised state, and may lie inside the real gap, above all where HSE06's is too narrow. Another functional's values are for the same charges, from its own valence band, and may lie outside its own gap. They're left out where no such state was obtained in it, or its lowest isn't counted. A state isn't counted if a carrier has over 30% of its weight spread on the far half of the atoms, so shallow, hydrogen-like levels are missing, and such a donor or acceptor shows as charged across the gap. Nor is one in which the host breaks down at an extreme charge, by joining its anions with more holes than the parts bring or by further atoms leaving their sites, though most that have a milder charge's shape do count, as do most pairs with v_O at +2. Such states weren't searched in full. A state's energy is its cell's less the perfect cell's, with its electrons exchanged at the valence band's top and no reservoir for its atoms. Its nearest atoms are in Å from its middle. An atom's moment is the spin in its share of the cell, which can be a neighbour's dangling bond's. A small v is a vacancy.", "notes_with_values_in_HSE06_unless_they_name_another_method": [], "band_gap_eV": {"HSE06": 1.35, "r2SCAN": 0.96}, "stable_charges_in_HSE06": [0], "charge_transition_levels": [], "states": [{"method": "HSE06, with r²SCAN's change to the finer mesh in its energy", "charge": 0, "stable_for_fermi_levels_eV": [0.0, 1.35], "net_spin_μB": 0, "structure": "One B lies on a 4-fold site of Ga, with 4 As at 2.16 Å.", "energy_eV": {"HSE06": 3629.062}, "of_which_Kumagai_Oba_correction_eV": 0, "nearest_atoms": ["B 0.00 0.00 0.00", "As 1.24 1.25 1.24", "As 1.24 -1.24 -1.25", "As -1.25 -1.24 1.24", "As -1.25 1.25 -1.25"]}], "search": {"charges_tried": [-2, -1, 0, 1, 2], "r2SCAN_relaxations_in_the_small_cell": 224, "r2SCAN_relaxations_in_the_main_cell": 9, "HSE06_relaxations": 1}, "host_crystal": {"lattice": "relaxed in r²SCAN", "primitive_cell_Å": ["2.8335 -2.8335 0.0000", "-2.8335 0.0000 -2.8333", "2.8335 2.8335 0.0000"], "atoms_Å": ["Ga 0.0000 0.0000 0.0000", "As 1.4167 -1.4167 -1.4167"], "static_permittivity_in_r2SCAN_xx_yy_zz": [13.6, 13.6, 13.6], "supercells": {"small": {"atoms": 64, "nearest_image_Å": 11.3}, "main": {"atoms": 216, "nearest_image_Å": 17.0, "matrix": [[3, 6, 3], [3, 0, 3], [3, 0, -3]], "k_point": [0.23, -0.23, -0.25]}, "large": {"atoms": 440, "nearest_image_Å": 23.7}}}, "run_times": ["search of many r²SCAN relaxations, four at a time, in the small cell, 5 runs (64 atoms): 466 to 2,595 s each on 16 vCPUs (AMD EPYC).", "r²SCAN relaxation, in the main cell: 72 s on 32 vCPUs (AMD EPYC).", "r²SCAN relaxation, in the main cell, 9 runs: 6 to 18 s each on one H100.", "HSE06 band edges, in the primitive cell (2 atoms): 15 s on 32 vCPUs (AMD EPYC).", "r²SCAN band edges, in the primitive cell, 2 runs (2 atoms): 6 to 25 s each on 32 vCPUs (AMD EPYC).", "HSE06 relaxation, in the main cell, 2 runs: 16 to 19 s each on one H100.", "r²SCAN single point, in the main cell on 2×2×2 k-points: 273 s on 32 vCPUs (AMD EPYC).", "r²SCAN single point, in the main cell on 2×2×2 k-points, 3 runs: 11 s each on one H100.", "r²SCAN single point, in the main cell: 5 s on one H100.", "r²SCAN relaxation, in the large cell, 2 runs: 14 to 17 s each on one H100."]}